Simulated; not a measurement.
{"material": "amorphous Zn₅₆Sn₄₄ oxide", "nominal_atomic_percent": {"O": 59.02, "Sn": 18.03, "Zn": 22.95}, "how_its_cells_were_made": "The learned potential PET-MAD-S 1.6 cooled 6 melts of about 100 atoms (starting temperature 3100 to 3600 K) at 69 to 220 K/ps, with its pressure corrected to DFT's, to 45% of their starting temperature, and then to 300 K in a few ps. VASP, in r²SCAN+rVV10 without spin, then relaxed each glass's atoms and volume at 0 K. Springs kept the hot anions from pairing. So fast a quench leaves more disorder than a real glass has, and the composition may really crystallise or unmix.", "cell": "Number 4 of 6. One cell's values scatter about the glass's.", "atoms_in_the_cell": {"O": 59, "Sn": 18, "Zn": 23}, "structure": {"method": "A learned potential's quench, last relaxed in r²SCAN+rVV10 by our DFT code.", "cubic_cell_side_angstrom": 10.761, "positions_angstrom": {"O": [[4.71, 5.62, 10.32], [9.16, 8.88, 9.67], [3.48, 0.22, 0.44], [1.86, 3.94, 1.67], [7.61, 8.88, 5.86], [4.8, 3.88, 7.75], [8.83, 4.6, 5.28], [5.0, 10.65, 6.53], [3.56, 6.46, 2.55], [8.41, 6.89, 7.38], [3.95, 2.82, 0.64], [7.85, 4.02, 8.07], [5.99, 7.99, 2.05], [9.0, 4.95, 2.31], [3.17, 1.49, 3.16], [0.33, 6.74, 6.42], [1.19, 2.09, 10.34], [6.68, 1.9, 6.8], [2.64, 2.29, 7.21], [7.47, 10.29, 7.99], [2.46, 8.9, 5.64], [3.64, 9.27, 2.86], [4.81, 1.12, 8.96], [6.22, 5.04, 5.44], [0.5, 3.1, 4.84], [1.0, 8.75, 3.26], [5.79, 6.32, 7.75], [10.41, 6.16, 9.5], [8.57, 10.21, 2.14], [6.26, 0.22, 4.12], [9.64, 3.7, 10.47], [3.59, 8.2, 0.25], [6.01, 1.37, 1.93], [1.02, 6.57, 1.04], [0.57, 1.01, 1.99], [8.6, 2.33, 1.74], [4.98, 7.41, 5.49], [7.48, 5.61, 10.28], [9.48, 7.86, 1.52], [6.2, 10.34, 10.71], [0.49, 4.43, 7.44], [1.4, 8.0, 9.14], [10.37, 1.95, 7.72], [6.35, 4.73, 2.03], [1.9, 4.62, 9.52], [1.4, 0.61, 5.24], [1.67, 0.0, 8.59], [9.16, 0.9, 9.99], [2.85, 4.86, 5.15], [8.72, 0.81, 4.96], [4.31, 2.57, 5.27], [0.69, 5.98, 3.9], [1.1, 9.31, 0.61], [4.17, 8.96, 8.57], [6.61, 3.01, 10.29], [10.29, 9.89, 7.09], [6.94, 2.85, 3.99], [7.65, 6.87, 4.03], [3.15, 6.4, 7.62]], "Sn": [[7.02, 0.08, 6.01], [4.33, 5.38, 6.34], [5.3, 1.5, 0.07], [4.63, 1.89, 7.16], [7.89, 1.12, 3.1], [2.29, 1.83, 1.33], [6.95, 6.95, 5.96], [8.8, 8.82, 7.64], [7.52, 4.86, 3.7], [0.05, 4.88, 5.5], [2.61, 9.61, 9.86], [2.33, 7.96, 1.86], [6.12, 4.68, 9.06], [1.29, 2.86, 8.5], [1.25, 6.2, 8.18], [5.09, 1.84, 3.64], [10.62, 7.85, 10.59], [7.94, 4.06, 0.81]], "Zn": [[7.84, 8.23, 2.48], [8.14, 10.25, 0.05], [10.17, 1.86, 0.64], [10.49, 0.22, 8.78], [5.71, 10.12, 8.75], [4.92, 9.48, 1.25], [0.51, 4.64, 0.29], [4.75, 7.81, 3.62], [10.42, 1.47, 5.65], [3.23, 4.53, 0.2], [2.37, 4.99, 3.26], [7.49, 3.49, 6.2], [1.16, 7.68, 4.95], [8.82, 5.55, 8.77], [2.3, 2.44, 5.14], [2.36, 10.26, 4.0], [1.47, 10.15, 6.75], [10.59, 9.96, 2.2], [4.1, 8.89, 6.57], [5.4, 6.27, 1.31], [8.77, 2.49, 8.89], [10.27, 6.39, 2.48], [4.27, 7.11, 9.12]]}}, "density": {"method": "The volume that VASP's r²SCAN+rVV10 gave after the learned potential's quench.", "known_error": "It was 4% from the measured density (root mean square) in 45 oxide glasses and dense films.", "g_per_cm3": 6.11}, "thermal_conductivity": {"method": "Calculated by the harmonic theory of Allen and Feldman, in r²SCAN+rVV10 without spin, by our plane-wave PAW DFT code. That relaxed the cell's atoms again at its volume, to 0.003 eV/Å, and found its force constants by perturbation theory, at 500 eV and Γ. They were interpolated to 4×4×4 wavevectors, with the long-ranged forces of the Born charges. A mode's diffusivity sums its couplings to the others by the heat flux, and we gave that sum's delta function a Gaussian's standard deviation of 1 meV, which is four spacings of the lower half of the modes. The modes have Bose–Einstein statistics, and the structure is frozen at every temperature. Anharmonicity, the long free paths of sound waves, any electrons' heat and a film's interfaces are left out.", "known_error": "It usually reads low, and it failed its check on films. For about 55 bulk oxide glasses at room temperature, it gave a median 0.8 of the measured value, and 0.65 to 1.1 for eight in ten. About a quarter of those were measured as diffusivities, which we multiplied by our own heat capacities. For 19 oxide and nitride films the median was 0.8 too, but that range was 0.5 to 1.6, and it predicted the changes between one laboratory's films no better than assuming none. In–Zn and In–Ga–Zn oxides read 0.45 to 0.75, and no oxide of Hf or Zr could be checked. Other temperatures are nearly unchecked, and the cold values can be much lower still, as Si₃N₄'s was at 100 K.", "at_300_k_w_per_m_k": 0.787, "along_x_y_and_z_at_300_k_w_per_m_k": [0.78, 0.769, 0.812], "by_temperature_w_per_m_k": {"100 K": 0.446, "150 K": 0.585, "200 K": 0.679, "250 K": 0.743, "300 K": 0.787, "400 K": 0.841, "500 K": 0.869, "600 K": 0.886}}, "dielectric_response": {"method": "Perturbation theory in r²SCAN+rVV10 by our DFT code, on a shifted 2×2×2 mesh, with the ions' part from the harmonic modes at Γ. One soft mode can dominate that part in a cell.", "known_error": "These weren't themselves checked against measurements. In 356 oxide cells both constants were a median 2% above those of a method in VASP, whose static constant erred by about 25% against measured oxides. That one was 1.6 to 1.8 times too high for five of nine films with much La or Zr, and only 0.4 to 0.6 of the four highest measured constants, those of Nb₂O₅, SrTa₂O₆, LaLuO₃ and a bismuth borate.", "electronic_dielectric_constant": 4.17, "static_dielectric_constant": 12.7, "mean_born_charges_e": {"O": -2.05, "Sn": 3.95, "Zn": 2.17}}, "notes_on_the_results": {"remarks": ["1 of the 6 melts showed Bragg peaks at first, and ended amorphous only when cooled again, faster."]}, "run_times": ["r²SCAN+rVV10 relaxation, perturbation theory with a field and Allen–Feldman sums in our DFT code (100 atoms): 682 s on 16 vCPUs (AMD EPYC)."]}